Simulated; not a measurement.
{"film": "amorphous In–Ga–Zn oxide (In:Ga:Zn = 1:1:2)", "defect": "one added H", "method": "Plane-wave PAW DFT in VASP 6.6.1, with the potentials In_d, Ga_d_GW, Zn, O and H, at 450 eV, in a periodic amorphous cell of about 72 metal atoms, made self-consistent at the one k-point (¼, ¼, ¼). Each run begins with a rough one in PBEsol, which in a charged cell gives a BRMIX warning, as it starts from neutral atoms. Every run is a single point at a structure that r²SCAN relaxed in our DFT code, in a cell that a learned potential had quenched. A defect's structure is a minimum from a search about one site. It needn't be the lowest there, nor its charge the stable one. The cell has one defect for about 100 O, and a uniform background cancels any charge. Its O are matched to the perfect film's by the least movement, which also names any vacant site, and a distance from the defect is from the nearest of that site and its H. r²SCAN and LAK are meta-GGAs, and HSE06 is a screened hybrid. A shift is a core electron's binding energy, as XPS sees it, less its element's mean in the perfect cell. An initial-state shift has no hole, and is that of the depth of r²SCAN's 1s level, for the metals too. A shift with the hole comes from the cost in total energy of taking an electron from one atom's O 1s, In 3d, Ga 2p or Zn 2p shell and out of the cell, while the valence electrons relax, without spin, and the atoms and the other core electrons are held. That cost less the 1s level's depth is set against its mean over eight O, or two atoms of that metal, drawn at random from the perfect cell, and the difference is added to the initial-state shift. A defect's cell is aligned with the perfect one on the levels of the half of the atoms that lie furthest from the defect. The atoms described are any hydroxyl's O, the nearest metal to any H on metal and, where electrons are trapped, the nearby metal or pair of metals whose spheres gain most s electrons in r²SCAN. Beside an H, those must also match the metals that hold the electrons in our DFT code. If that leaves no O or no metal, the most changed one is added, which is that within 4 Å whose 1s level the defect moves most, up or down. In, Ga and Zn count as bonded to O within 2.65, 2.35 and 2.5 Å, and to H within 2.45, 2.2 and 2.25, and H to O within 1.3.", "film's_making": "The film is modelled by 8 cubic, periodic and stoichiometric cells of 162 atoms, with no surface and no hydrogen of their own. A learned potential cooled each from a melt, at 30 K/ps from 1,900 to 700 K, at no pressure. Most compositions were cooled more slowly, but those like this one then tend to crystallise. r²SCAN relaxed the cells to zero pressure, though a cube keeps a shear stress of about 1 GPa, and aged them: it put a vacancy (neutral, and +2) or a proton at each O, or a hydride beside each metal atom, relaxed, undid that and relaxed again, and kept any form that was over 0.04 eV lower with no O–O or metal–metal bond. A wider search can still find lower ones. A sputtered or ALD film isn't made so, and its structure may differ.", "known_errors": "An initial-state shift can have the wrong sign beside a defect: in our first 450 or so defects, r²SCAN's hole added 0.4 to 1.0 eV at a hydroxyl, and took 0.3 to 1.0 eV from a metal with trapped electrons, 0.2 ± 0.1 from a hydride's metal and 0.1 ± 0.2 from an O beside a vacancy. Beside a charged defect that was alone, with no free carriers, the shifts would be roughly 0.2 eV higher for each positive charge and lower for each negative one, which can be 100% of them, and that isn't added. The few drawn atoms leave the zero of the shifts with a hole unsure by about 0.04 eV, or 8% of a shift of 0.5 eV. In five defects' cells, a cutoff of 600 eV or four k-points moved r²SCAN's shifts by at most 0.01 eV, or 2% of their mean size. Between gases, such shifts were within about 5% of those of PySCF with all electrons, though each metal had only two or three gases. No larger cell was tried, and no second code has repeated a film.", "lab_check": "Against hydroxyls' measured O 1s shifts in eight crystalline hydroxides and oxyhydroxides, r²SCAN's were 14% (0.16 eV) off on average, mostly too small, which passes our bar of 25%. LAK's and HSE06's were 12% off. In amorphous InGaZnO₄, ZnGa₂O₄ and ZnAl₂O₄, seven separations of O 1s from a metal's line, less the same in that metal's own oxide, were 92% (0.23 eV) off in r²SCAN, which misses that bar, though the sources themselves scatter by 0.1 to 0.3 eV. The shifts of metal–metal bonds in GaSe and InSe had the right sign and were 33% too small, but are too few for a test. No shift at a vacancy or a hydride was checked.", "series": "XPS shifts: added H atoms in amorphous In–Ga–Zn oxide (In:Ga:Zn = 1:1:2)", "cell": {"name": "cell 4, site 136", "atoms_with_no_defect": "In18 Ga18 Zn36 O90", "side_Å": 12.73, "film's_density_g/cm³": 5.67}, "charge": "−1", "hydrogen_is": "H on metal", "atoms_within_4_Å_of_the_defect_or_described_below,_by_their_numbers_in_this_cell,_xyz_in_Å": "H 162: 0.00 0.00 0.00; Zn 46: 1.49 -0.66 0.45; In 9: -0.21 1.55 1.09; O 136: 0.24 0.17 2.58; O 80: 1.30 -2.02 -1.00; O 105: 0.79 2.68 -0.34; Ga 23: 0.37 -1.41 -2.49; O 88: -1.08 -0.36 -2.71; O 75: -2.28 1.88 0.63; O 113: 2.89 0.71 0.54; O 100: -0.83 -2.86 1.57; Zn 59: -0.82 -1.40 2.97; Zn 45: 0.52 -3.49 0.15; O 145: 2.51 -1.70 1.87; Zn 64: -0.87 1.55 -3.09; O 138: -2.64 -0.73 2.33; Ga 24: 2.57 2.51 0.20; Ga 28: -3.24 0.93 1.98", "about_this_form": ["This form came from a search for H on metal, which usually isn't the lowest at this charge: in r²SCAN a hydroxyl beside a metal–metal bond is often lower."], "atoms": [{"line": "O 1s of atom 136", "is": "the most changed O within 4 Å", "neighbours_(and_how_many_O_each_metal_has)": "Ga at 1.86 Å (4 O), Zn at 1.93 Å (4 O), In at 2.08 Å (4 O)", "from_the_defect_Å": 2.6, "in_the_perfect_film": "Ga at 1.90 Å (4 O), Zn at 2.08 Å (4 O), In at 2.09 Å (4 O), Zn at 2.25 Å (5 O)", "moved_from_there_Å": 0.43, "initial-state_shift_in_r²SCAN_eV": 0.08, "of_which_the_change_from_the_perfect_film_eV": -0.72, "shift_with_the_hole_eV": {"r²SCAN": -0.02, "LAK": -0.02, "HSE06": -0.01}}, {"line": "Zn 2p of atom 46", "is": "the nearest metal to an H on metal", "neighbours": "O at 1.95, 2.00 and 2.03 Å; H at 1.69 Å; nearest metal In at 2.85 Å", "from_the_defect_Å": 1.69, "in_the_perfect_film": "O at 1.87, 1.91, 2.03 and 2.08 Å; nearest metal In at 3.05 Å", "moved_from_there_Å": 0.28, "initial-state_shift_in_r²SCAN_eV": 0.71, "of_which_the_change_from_the_perfect_film_eV": 0.54, "shift_with_the_hole_eV": {"r²SCAN": 0.38, "LAK": 0.36, "HSE06": 0.41}}], "other_atoms_within_4_Å": {"columns": "the atom (and its neighbours), its distance from the defect in Å, its initial-state shift in r²SCAN, and the change in that from the perfect film, in eV", "rows": ["In 9 (4 O and 1 H, was 4 O) 1.90 0.39 -0.08", "O 80 (GaZn3, was GaZn2) 2.60 0.49 0.57", "O 105 (InGaZn) 2.81 -0.02 -0.38", "Ga 23 (4 O) 2.88 0.09 0.45", "O 88 (InGaZn) 2.94 -0.13 0.24", "O 75 (InGa2Zn, was InGa2) 3.02 1.10 0.33", "O 113 (InGaZn) 3.02 -0.13 0.12", "O 100 (InZn3) 3.37 0.15 0.00", "Zn 59 (4 O, was 5 O) 3.38 0.18 -0.03", "Zn 45 (4 O) 3.53 -0.02 0.31", "O 145 (In2Zn2) 3.56 0.52 0.02", "Zn 64 (4 O) 3.56 0.29 0.10", "O 138 (In2GaZn) 3.59 0.23 -0.05", "Ga 24 (4 O) 3.60 -0.28 0.03", "Ga 28 (4 O) 3.91 0.70 0.12"]}, "initial-state_shifts_in_r²SCAN_of_the_cell's_90_O": {"mean_change_from_the_perfect_film_of_the_9_within_4_Å_eV": 0.01, "greatest_eV": {"here": 1.1, "at_the_same_sites_in_the_perfect_film": 0.8}, "number_over_+0.8_eV": {"here": 2, "at_the_same_sites_in_the_perfect_film": 0}}, "rough_addition_to_the_shifts_beside_the_defect_if_it_were_alone,_with_no_background_or_free_carriers,_as_a_point_charge_in_the_film's_calculated_static_permittivity_eV": -0.23, "mean_seconds_for_one_hole_on_16_vCPUs,_with_the_last_two_starting_from_r²SCAN's_orbitals": {"the start in PBEsol": 198, "r²SCAN": 367, "LAK": 416, "HSE06": 2446}, "run_times": ["r²SCAN ground state, with core levels and field gradients, in VASP, 2 runs (162 to 163 atoms): 636 to 841 s each on 16 vCPUs (AMD EPYC, Intel Xeon).", "single points with a core hole in r²SCAN, then LAK, then HSE06, in VASP, 2 runs (163 atoms): 3,415 to 3,444 s each on 16 vCPUs (AMD EPYC).", "LAK ground state, with core levels and field gradients, in VASP (163 atoms): 718 s on 16 vCPUs (Intel Xeon).", "HSE06 ground state, with core levels and field gradients, in VASP (163 atoms): 3,940 s on 16 vCPUs (AMD EPYC)."]}